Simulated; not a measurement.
{"formula": "Ag2MgP2S6", "space_group": "C2/c", "property": "refractive index and optical absorption", "method": {"name": "r²SCAN by independent particles, moved to HSE06's gap, without excitons, local fields, phonons or spin–orbit coupling", "program": "dft", "known_error": "In our tests on 54 crystals with direct gaps over 1.2 eV, it missed the refractive index measured below the gap by 3% on average, while Abbe numbers were about a quarter too high, and absorption near the edge was often only half the measured."}, "notes": ["Local fields would lower the index and the absorption most for light polarised perpendicular to its layers. In our tests on four layered semiconductors, that index less the one within the layers was 0.2 to 0.6 too high, so a large birefringence may be half the real one, and a small one many times too small or of the wrong sign.", "The onsets share the error of HSE06's gap. In our tests on 80 compounds of Cu or Ag, HSE06 missed the measured gap by 0.35 eV on average, and was usually too narrow.", "The remaining notes are on the crystal's structure and ground state.", "r²SCAN puts Cu's and Ag's filled d levels too high, so such a compound's gap is typically 0.6 to 1.1 eV too narrow, and can close."], "caution": "The crystal's structure or ground state is in some doubt; see the notes after the results.", "values": {"refractive_index_at_long_wavelengths": 2.39, "electronic_permittivity": 5.69, "refractive_index_at_589_nm": 2.5, "refractive_index_at_589_nm_by_polarisation": {"perpendicular to the ab plane": 2.25, "along b": 2.62, "along a": 2.63}, "birefringence_at_long_wavelengths": 0.325, "birefringence_at_589_nm": 0.379, "abbe_number": 16, "onset_of_direct_absorption_at_1_per_μm_eV": 3.91, "onset_above_band_gap_eV": 0.37, "onset_of_direct_absorption_at_10_per_μm_eV": 4.13, "direct_absorption_at_589_nm_per_μm": 0, "efficiency_of_an_ideal_solar_cell_0.5_μm_thick_by_direct_absorption_percent": 0.2}, "structure": {"cell": {"a": 6.351, "b": 10.988, "c": 13.746, "beta": 98.8}, "sites": [["Ag", "8f", 0.0402, 0.0835, 0.3619], ["Mg", "4e", 0, 0.4183, 0.25], ["P", "8f", 0.0295, 0.2495, 0.8327], ["S", "8f", 0.0663, 0.4149, 0.6234], ["S", "8f", 0.1478, 0.1115, 0.622], ["S", "8f", 0.1526, 0.2775, 0.1253]], "relaxed_in": "r²SCAN", "starting_structure": "a calculated one from the Materials Project"}, "ground_state": {"method": "r²SCAN", "program": "dft", "energy_above_hull_meV_per_atom": 0, "magnetic_order": "none"}, "notes_on_the_results": {"notes": ["Every transition is moved up by 0.64 eV, which makes the least direct gap 3.69 eV, as in HSE06. The band gap in HSE06 is 3.54 eV, and without phonons nothing is absorbed between the two.", "The transition across r²SCAN's least direct gap, at Γ, is forbidden or nearly so: its Kane energy 2|p|²/m is under 0.01 eV. The first transition at that point whose mean Kane energy is 1 eV or more lies 0.15 eV higher.", "Some polarisation reaches 1 per μm at 3.78 eV, and at 4.09 eV all of them do, a spread of 0.31 eV. The first polarisation lies along b and the last along c, 90° apart.", "Up to 11 eV, the mean ε₂, smoothed by 0.1 eV, has peaks of 11 at 5.5 eV, 7.5 at 7.3 eV and 6.3 at 9.9 eV.", "The remaining notes are on the crystal's structure and ground state.", "The crystal's relaxation moved far from the starting structure."]}, "run_times": {"this_property": ["HSE06 single point with band energies (22 atoms, 30 k-points, bands at 7 k-points): 30 s on 32 vCPUs (AMD EPYC).", "r²SCAN single point with independent-particle optics (22 atoms, 45 k-points, 184 bands, k·p interpolation between the k-points): 98 s on 4 vCPUs (AMD EPYC).", "r²SCAN single point with independent-particle optics (22 atoms, 45 k-points, 1 k-point for the optics, 42 empty bands): 29 s on 4 vCPUs (AMD EPYC).", "Together these used 24 vCPU-minutes."]}}